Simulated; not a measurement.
{"formula": "Pb3VCl8", "space_group": "C222", "property": "magnetic ordering temperature, exchange couplings and magnons", "method": {"name": "r²SCAN+U+rVV10 (U = 1 eV on V) fit to collinear orders' energies, with a classical Monte Carlo", "program": "The DFT code and UppASD 6.0.2", "known_error": "On oxides and fluorides with a U it was mostly too low, and came within a quarter of the measured ordering temperature for 7 of 9 in our first test but only 1 of 11 in a second, where it gave 0.1 to 2 times the measured one, and it was far too high for a ferromagnetic iodide."}, "notes": ["These values belong to the calculated collinear order, which may well not be the real one, and another order would have others.", "The couplings are from the energies of collinear orders, with the relaxed crystal held. 10 runs were made, in cells of up to 24 atoms. The k-meshes have 16 to 18 points.", "The Curie–Weiss temperature is much rougher than an ordering temperature, and can have the wrong sign where couplings compete.", "With the same couplings, quantum spins S would have mean-field and Curie–Weiss temperatures (S + 1)/S times as large as these classical ones.", "With a U the couplings and magnons may still be too strong. Classical spins order too low, which can hide that in the temperature.", "The values leave out spin–orbit coupling.", "The remaining notes are on the crystal's structure and ground state.", "In our tests on five chlorides and bromides, the gap in r²SCAN with a U was up to 1.5 eV too narrow.", "With spin–orbit coupling a gap in r²SCAN+U+rVV10 is usually too narrow, so it needn't be nearer the real one than the gap without.", "r²SCAN+U+rVV10 can choose the wrong magnetic order, or give one to a crystal that really has none."], "caution": "Some of these results are doubtful; see the notes after them.", "values": {"curie_temperature_K": null}, "structure": {"cell": {"a": 7.975, "b": 11.629, "c": 8.115}, "sites": [["Pb", "2a", 0, 0, 0], ["Pb", "4k", 0.25, 0.25, 0.7426], ["V", "2d", 0, 0, 0.5], ["Cl", "4g", 0, 0.2488, 0], ["Cl", "4h", 0, 0.2155, 0.5], ["Cl", "8l", 0.2261, 0.0017, 0.719]], "relaxed_in": "r²SCAN+U+rVV10 (U = 1 eV on V)", "starting_structure": "a calculated one from the Alexandria database"}, "ground_state": {"method": "r²SCAN+U+rVV10", "program": "dft", "energy_above_hull_meV_per_atom": 102, "magnetic_order": "ferromagnetic", "kind_of_order_is_decided_in_this_method": false}, "notes_on_the_results": {"notes": ["The fit is too poor for any of the figures below to be given as a value. Such a misfit comes from couplings of more than two spins, from orbitals that are filled differently in different orders, or from longer couplings than could be fitted.", "They are fitted to E = −Σ J e·e over pairs of unit vectors, so a positive J favours parallel spins. There are 3 couplings, out to 8.1 Å, which take in those of longer bonds. The fit misses the energies by 0.01 meV per spin, where those energies span 0.09 meV per spin. The spins are V 3.0 μB, by the orders' net moments.", "The chief couplings in meV, each with the first atom's number of such neighbours: V–V 0.00 (4 at 7.05 Å), −0.01 (2 at 7.98 Å), −0.03 (2 at 8.11 Å).", "All of one atom's couplings add up to: V −0.09 meV.", "Cooled in UppASD, the model ends in a spiral with a period of about 11 Å, 0.09 meV per spin below this order. In that state the V–V pairs at 7.98 Å that are parallel in this order have a mean cosine of −0.90, and the V–V pairs at 8.11 Å that are parallel in this order have a mean cosine of −1.00.", "In a classical Monte Carlo (UppASD) the cooled state orders at 0.14 K, against 0.31 K in mean field. That state isn't the collinear order that was calculated. The Curie–Weiss temperature is −0.36 K for these classical spins.", "The remaining notes are on the crystal's structure and ground state.", "The magnetic order is undecided, since the lowest states are too close to rank with confidence. The spins lie 7.1 Å or more apart and hardly couple, so they would be paramagnetic at all but the lowest temperatures.", "The gap depends on the order: in r²SCAN+U+rVV10 and on the same k-points, another state, with opposed spins and no net moment, has a gap that is 0.09 eV wider."]}, "run_times": {"this_property": ["r²SCAN+U+rVV10 single point, 10 runs (24 atoms, spin-polarised): from 6 s (16 k-points) to 45 s (18 k-points) on 16 vCPUs, summing to 3.0 min.", "UppASD, classical Heisenberg Monte Carlo temperature scan with the model's ground state (1 spin and 4 couplings per cell, supercells of some thousands of spins): 33 s on 16 vCPUs (AMD EPYC).", "Together these used 57 vCPU-minutes."]}}